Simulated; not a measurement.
{"formula": "SnRuTe", "space_group": "P2_1/c", "property": "refractive index and optical absorption", "method": {"name": "r²SCAN by independent particles, moved to HSE06's gap, without excitons, local fields, phonons or spin–orbit coupling", "program": "dft"}, "notes": ["The onsets share the error of HSE06's gap. In our tests on 13 compounds of Ru, Rh or Os without moments, to which it gave under 2.3 eV, HSE06's gap was always wider than the measured one, by 0.35 eV on average.", "Coordinates of k are in the reciprocal axes of the conventional cell."], "caution": "Some of these results are doubtful; see the notes after them.", "values": {"refractive_index_at_long_wavelengths": 4.3, "electronic_permittivity": 18.5, "refractive_index_at_589_nm": 4.59, "refractive_index_at_589_nm_by_polarisation": {"at 10° from a": 4.23, "nearly perpendicular to the ab plane": 4.66, "along b": 4.9}, "birefringence_at_long_wavelengths": 0.648, "birefringence_at_589_nm": 0.674, "abbe_number": null, "onset_of_direct_absorption_at_1_per_μm_eV": 1.13, "onset_above_band_gap_eV": 0.51, "onset_of_direct_absorption_at_10_per_μm_eV": 1.31, "direct_absorption_at_589_nm_per_μm": 25, "efficiency_of_an_ideal_solar_cell_0.5_μm_thick_by_direct_absorption_percent": 14.4}, "structure": {"cell": {"a": 6.459, "b": 6.762, "c": 6.815, "beta": 118.01}, "sites": [["Sn", "4e", 0.1508, 0.162, 0.2991], ["Ru", "4e", 0.262, 0.5064, 0.5023], ["Te", "4e", 0.3403, 0.6281, 0.1752]], "relaxed_in": "r²SCAN", "starting_structure": "a calculated one from the Alexandria database"}, "ground_state": {"method": "r²SCAN", "program": "dft", "energy_above_hull_meV_per_atom": 21, "magnetic_order": "none"}, "notes_on_the_results": {"notes": ["The shift to HSE06's gap, of 0.38 eV, is probably set by d or f levels. It would then be false for the other transitions, and this spectrum far from the real one.", "Every transition is moved up by 0.38 eV, which makes the least direct gap 0.73 eV, as in HSE06. The band gap in HSE06 is 0.62 eV, and without phonons nothing is absorbed between the two.", "The transition across r²SCAN's least direct gap, at a point near k = (0.59, 0, −0.23), is forbidden or nearly so: its Kane energy 2|p|²/m is under 0.01 eV. The first transition at that point whose mean Kane energy is 1 eV or more lies 1.82 eV higher.", "Direct absorption that is under 1 per μm, but can still matter in a thick piece, begins at the least direct gap of 0.73 eV.", "The polarisations' onsets lie close together: their spread, from where one reaches 1 per μm to where all do, is 0.06 eV.", "Up to 8 eV, the mean ε₂, smoothed, has a peak of 22 at 3.6 eV.", "Light of 589 nm lies above the direct gap, so the index there is the real part of a complex one, which we haven't tested and which can change fast with the wavelength. The mean index rises by 0.1299 from 656 to 486 nm, for an Abbe number of 27.7, which doesn't count, since the crystal absorbs at or near those wavelengths.", "Sunlight (AM1.5G) offers 61.5 mA/cm² above the band gap of 0.62 eV, of which a film 500 nm thick on a mirror, with no reflection at its front, absorbs 45.5 by direct transitions. With only the radiative loss of a perfect absorber with that gap, a film's efficiency would be 14.4%. That is as uncertain as the absorption near the edge.", "The shift exceeds the gap that it corrects, so the strength of the absorption near the edge is uncertain. If p, d or f levels of Te form a band edge, spin–orbit coupling mixes them, which can brighten a weak or forbidden transition, though not one that parity forbids.", "The remaining notes are on the crystal's structure and ground state.", "In r²SCAN, a gap as narrow as this crystal's is often half the real one, or less."], "on_the_method": {"known_error": "In our test on pyrite, in which so large a shift was set by d levels, this method put the edge of absorption over 1 eV too high."}}, "run_times": {"this_property": ["HSE06 single point with band energies, 3 runs (12 atoms, 72 k-points): from 63 s (bands at 9 k-points) to 77 s (bands at 14 k-points) on 16 vCPUs (AMD EPYC), summing to 3.5 min.", "HSE06 single point (12 atoms, 72 k-points): 2.9 min on 16 vCPUs (AMD EPYC).", "r²SCAN single point with independent-particle optics, 2 runs (12 atoms, 120 k-points): 34 s (1 k-point for the optics, 36 empty bands) and 31 min (70 empty bands) on 4 vCPUs (AMD EPYC).", "Together these used 3.8 vCPU-hours."]}}